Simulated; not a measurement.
{"formula": "BaSr2SnS4", "space_group": "Imma", "property": "large polarons", "method": {"name": "r²SCAN+rVV10, by Fröhlich's model and Feynman's solution of it, from the band masses, the Born charges and the vibrations at Γ, with the response to a field in r²SCAN", "program": "dft", "known_error": "In our tests on six simple semiconductors and halides, the electrons' coupling lay within 20% of the value that follows from measurements in five (listed by Devreese, arXiv:cond-mat/0004497) and was half of it in CuCl (whose measured phonon we took from memory), and holes, edges of d or f bands and compounds of Pb, Bi or Po weren't tested."}, "notes": ["Spin–orbit coupling is left out. Where an edge is made of the levels of Sn, other than s levels, it can change that carrier's mass severalfold, and the other values change with the mass.", "Masses are in electron masses, at the polar phonons' energy from each band edge, and α is the Fröhlich coupling. The model leaves out short-range forces, which can trap a carrier whatever its α.", "Here k is in the reciprocal vectors of the cell that is given.", "The remaining notes are on the crystal's structure and ground state.", "The gap in r²SCAN+rVV10 is typically 20 to 30% too narrow, by our tests."], "caution": "Some of these results are doubtful; see the notes after them.", "structure": {"cell": {"a": 8.586, "b": 8.603, "c": 12.142}, "sites": [["Ba", "4c", 0.25, 0.25, 0.25], ["Sr", "4a", 0, 0, 0], ["Sr", "4d", 0.25, 0.25, 0.75], ["Sn", "4b", 0, 0, 0.5], ["S", "8h", 0, 0.0102, 0.7491], ["S", "8i", 0.2484, 0.25, 0.505]], "relaxed_in": "r²SCAN+rVV10", "starting_structure": "a calculated one from the Alexandria database"}, "values": {"electron_frohlich_coupling": null, "electron_polaron_binding_meV": null, "electron_polaron_mass_m_e": null, "hole_frohlich_coupling": null, "hole_polaron_binding_meV": null, "hole_polaron_mass_m_e": null, "mean_longitudinal_polar_phonon_meV": null}, "ground_state": {"method": "r²SCAN+rVV10", "program": "dft", "energy_above_hull_meV_per_atom": 86, "magnetic_order": "none"}, "notes_on_the_results": {"notes": ["A vibration at Γ is imaginary, at 69i cm⁻¹, so the crystal would distort. That vibration's kinetic energy is 66% Sn and 29% S.", "ε∞ is 5.72. What follows is for the undistorted crystal, and leaves out any vibration that stays imaginary with the long wave's own field. By the others, 1/ε∞ − 1/ε₀, as a mean over directions, is 0.176. The longitudinal polar modes that screen most lie between 6 and 35 meV. One mean stands for them only roughly. Of all this, only ε∞ counts as a value.", "Electrons, at Γ: the conductivity mass is 0.46, and α uses ⟨√m⟩² = 0.49. Summed over the polar modes, α is 3.36, and with a mean phonon of 20 meV the length √(ħ/2mω) is 19.5 Å. The polaron is bound by 72.2 meV, and its mass is 1.0. By direction and band, the masses run from about 0.35 to 1.1 or more, so one mass stands for them only roughly. Another valley at the zone-boundary point k = (0.5, 0, 0.5), 0.10 eV further from the gap, is left out. None of these numbers for the electrons counts as a value, since the crystal would distort.", "Holes, at the zone-boundary point k = (0.5, 0, 0.5): the conductivity mass is 0.78, and α uses ⟨√m⟩² = 0.92. Summed over the polar modes, α is 4.65, and with a mean phonon of 20 meV the length √(ħ/2mω) is 14.2 Å. The polaron is bound by 102 meV, and its mass is 4.1. With the band's anisotropy, the coupling is taken to add to the polaron's mass as α = 5.58 would in a round band. By direction and band, the masses run from about 0.41 to 3.4 or more, so one mass stands for them only roughly. The polaron's mass is unsure, since at so strong a coupling it rises steeply with any error in α, and the carrier may trap itself. Another valley at a point near k = (0, 0.46, 0.54), 0.13 eV further from the gap, is left out. None of these numbers for the holes counts as a value, since the crystal would distort."]}, "run_times": {"this_property": ["r²SCAN+rVV10 finite-difference Γ-point phonons with their ground state (16 atoms, 48 k-points): 56 s on 16 vCPUs (AMD EPYC).", "r²SCAN DFPT permittivity and Born charges with their ground state (16 atoms, 48 k-points, further k-points of its own for the field's response): 49 s on 16 vCPUs (AMD EPYC).", "r²SCAN+rVV10 single point with band energies, 5 runs (16 atoms, 3×3×3 k-mesh): from 14 s (bands at 20 k-points) to 27 s (bands at 56 k-points) on 16 vCPUs (Intel Xeon), summing to 89 s.", "r²SCAN+rVV10 single point with band energies, 3 runs (16 atoms, 3×3×3 k-mesh): from 17 s (bands at 1 k-point) to 23 s (bands at 6 k-points) on 4 vCPUs (Intel Xeon), summing to 62 s.", "Together these used 56 vCPU-minutes."]}}